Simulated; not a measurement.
{"material": "amorphous Hf₇₅Ti₂₅ oxide", "nominal_atomic_percent": {"Hf": 25.0, "O": 66.67, "Ti": 8.33}, "how_its_cells_were_made": "The learned potential PET-MAD-S 1.6 cooled 6 melts of about 100 atoms (starting temperature 4100 to 4400 K) at 90 to 96 K/ps, with its pressure corrected to DFT's, to 45% of their starting temperature, and then to 300 K in a few ps. VASP, in r²SCAN+rVV10 without spin, then relaxed each glass's atoms and volume at 0 K. Springs kept the hot anions from pairing. So fast a quench leaves more disorder than a real glass has, and the composition may really crystallise or unmix.", "cells": 6, "density": {"method": "The volume that VASP's r²SCAN+rVV10 gave after the learned potential's quench.", "known_error": "It was 4% from the measured density (root mean square) in 45 oxide glasses and dense films.", "g_per_cm3": 8.21}, "thermal_conductivity": {"method": "Calculated by the harmonic theory of Allen and Feldman, in r²SCAN+rVV10 without spin, by our plane-wave PAW DFT code. That relaxed each cell's atoms again at its volume, to 0.003 eV/Å, and found its force constants by perturbation theory, at 500 eV and Γ. They were interpolated to 4×4×4 wavevectors, with the long-ranged forces of the Born charges. A mode's diffusivity sums its couplings to the others by the heat flux, and we gave that sum's delta function a Gaussian's standard deviation of 1.1 to 1.2 meV, which is four spacings of the lower half of the modes. The modes have Bose–Einstein statistics, and the structure is frozen at every temperature. Anharmonicity, the long free paths of sound waves, any electrons' heat and a film's interfaces are left out.", "known_error": "It usually reads low, and it failed its check on films. For about 55 bulk oxide glasses at room temperature, it gave a median 0.8 of the measured value, and 0.65 to 1.1 for eight in ten. About a quarter of those were measured as diffusivities, which we multiplied by our own heat capacities. For 19 oxide and nitride films the median was 0.8 too, but that range was 0.5 to 1.6, and it predicted the changes between one laboratory's films no better than assuming none. In–Zn and In–Ga–Zn oxides read 0.45 to 0.75, and no oxide of Hf or Zr could be checked. Other temperatures are nearly unchecked, and the cold values can be much lower still, as Si₃N₄'s was at 100 K.", "numerical_tests": "In tests on three to fourteen oxide cells each, other k-points, a higher cutoff or HSE06 moved the value at 300 K by under 2%. Twice the atoms moved Al₂O₃'s by 2%, and SiO₂'s by −1 ± 8%. VASP's force constants, with our own sum, agreed within 3% in two cells.", "at_300_k_w_per_m_k": 0.872, "its_standard_error_over_the_cells": 0.01, "by_cell_at_300_k_w_per_m_k": {"1": 0.841, "2": 0.89, "3": 0.84, "4": 0.9, "5": 0.884, "6": 0.879}, "thermal_diffusivity_at_300_k_mm2_per_s": 0.337, "by_temperature_w_per_m_k": {"100 K": 0.406, "150 K": 0.575, "200 K": 0.706, "250 K": 0.802, "300 K": 0.872, "400 K": 0.961, "500 K": 1.01, "600 K": 1.04}}, "minimum_thermal_conductivity": {"method": "Cahill and Pohl's formula, for comparison, with the speeds of sound from Voigt's averages of VASP's r²SCAN+rVV10 elastic constants. For those a learned potential proposed how the ions follow a strain.", "known_error": "For about 75 oxides and nitrides, the value at 300 K was a median 1.0 times the measured one, and 0.7 to 1.6 for eight in ten. Such cells' Young's moduli average about a fifth under the measured ones, so the speeds are probably a tenth low.", "longitudinal_and_transverse_speeds_km_per_s": [4.96, 2.59], "at_300_k_w_per_m_k": 0.96, "at_high_temperature_w_per_m_k": 1.1}, "thermodynamics": {"method": "Our harmonic sums over the same r²SCAN+rVV10 modes of our DFT code, at constant volume.", "known_error": "They weren't checked against measurements. They leave out anharmonicity, expansion, the glass transition and the configurational entropy.", "heat_capacity_j_per_g_k": {"100 K": 0.128, "150 K": 0.194, "200 K": 0.246, "250 K": 0.286, "300 K": 0.315, "400 K": 0.352, "500 K": 0.374, "600 K": 0.387}, "vibrational_entropy_at_300_k_j_per_k_and_mole_of_atoms": 19.5, "zero_point_energy_mev_per_atom": 69.5}, "vibrations": {"method": "Our sums over the same harmonic r²SCAN+rVV10 modes and Allen–Feldman diffusivities of our DFT code, with the cells pooled. A participation ratio is 1 where all atoms share a mode's energy equally.", "known_error": "They weren't checked against measurements. In four cells of various glasses, VASP's wavenumbers agreed within about 5 cm⁻¹ (root mean square). So small a cell describes the lowest band poorly, and overstates a localised mode's participation ratio.", "columns": ["per cent of the modes", "their mean diffusivity in mm²/s", "per cent of the conductivity at 300 K", "their mean participation ratio at Γ", "per cent of the infrared intensity at Γ, by the Born charges of every cell"], "by_wavenumber_per_cm": {"0 to 50": [1.7, 0.822, 5.5, 0.16, 0.1], "50 to 100": [7.5, 0.467, 13.6, 0.22, 0.7], "100 to 150": [9.5, 0.372, 13.6, 0.25, 1.6], "150 to 200": [8.5, 0.33, 10.5, 0.33, 3.2], "200 to 250": [8.0, 0.281, 8.1, 0.38, 7.0], "250 to 300": [7.1, 0.287, 7.0, 0.39, 9.9], "300 to 350": [7.2, 0.313, 7.3, 0.37, 12.7], "350 to 400": [7.2, 0.322, 7.1, 0.37, 11.2], "400 to 450": [7.1, 0.325, 6.5, 0.36, 13.1], "450 to 500": [6.9, 0.301, 5.5, 0.34, 10.2], "500 to 550": [6.4, 0.293, 4.5, 0.32, 8.7], "550 to 600": [5.8, 0.28, 3.5, 0.29, 6.7], "600 to 650": [4.5, 0.278, 2.5, 0.28, 5.5], "650 to 700": [3.2, 0.299, 1.7, 0.29, 3.1], "700 to 750": [3.4, 0.302, 1.6, 0.26, 2.0], "750 to 800": [2.9, 0.238, 1.0, 0.22, 1.7], "800 to 850": [2.0, 0.178, 0.5, 0.14, 1.2], "850 to 900": [0.9, 0.13, 0.1, 0.07, 1.1], "900 to 950": [0.2, 0.069, 0.0, 0.03, 0.4]}}, "dielectric_response": {"method": "Perturbation theory in r²SCAN+rVV10 by our DFT code, on a shifted 2×2×2 mesh, with the ions' part from the harmonic modes at Γ. One soft mode can dominate that part in a cell, so these are medians over every cell.", "known_error": "These weren't themselves checked against measurements. In 356 oxide cells both constants were a median 2% above those of a method in VASP, whose static constant erred by about 25% against measured oxides. That one was 1.6 to 1.8 times too high for five of nine films with much La or Zr, and only 0.4 to 0.6 of the four highest measured constants, those of Nb₂O₅, SrTa₂O₆, LaLuO₃ and a bismuth borate.", "electronic_dielectric_constant": 4.67, "static_dielectric_constant": 21.2, "mean_born_charges_e": {"Hf": 5.12, "O": -2.53, "Ti": 4.85}}, "run_times": ["r²SCAN+rVV10 relaxation, perturbation theory with a field and Allen–Feldman sums in our DFT code, 6 runs (99 to 102 atoms): 730 to 933 s each on 16 vCPUs (AMD EPYC)."]}